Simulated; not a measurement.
{"formula": "Ga3O3(PO4)", "space_group": "R3m", "property": "point defect", "of": {"defect": "F on O's site", "site": ["O", "9b", 0.207, 0.793, 0.772]}, "method": {"name": "r²SCAN supercell at one k-point, searched from several starting structures in PBEsol, corrected for its size, and set against HSE06's band edges", "program": "VASP 6.6.1, with our DFT code for the band edges and the permittivity, and pydefect 0.10.1 for the correction", "known_error": "Twenty donors' levels were 0.15 eV from measured ones on average, but the seven deeper than 0.1 eV were 0.4 off and the worst 1.4; formation energies were 0.5 eV off for Schottky and Frenkel pairs, nearly all in halides, and a like calculation of neutral oxygen vacancies was 0.8 eV off."}, "notes": ["The remaining notes are on the crystal's structure and ground state.", "The gap in r²SCAN is typically 20 to 30% too narrow, by our tests."], "caution": "Some of these results are doubtful; see the notes after them.", "structure": {"cell": {"a": 7.904, "c": 6.739}, "sites": [["Ga", "9b", 0.1299, 0.8701, 0], ["P", "3a", 0, 0, 0.5894], ["O", "3a", 0, 0, 0.8238], ["O", "9b", 0.207, 0.793, 0.772], ["O", "9b", 0.2265, 0.7735, 0.1965]], "relaxed_in": "r²SCAN", "starting_structure": "a measured one from the Crystallography Open Database"}, "values": {"host_band_gap_eV": 5.43, "stable_charges": [1, 0, -1], "transition_levels": [{"charges": "+1/0", "above_valence_band_eV": 4.86, "below_conduction_band_eV": 0.58, "kind": "electron localised at the defect"}, {"charges": "0/-1", "above_valence_band_eV": 4.86, "below_conduction_band_eV": 0.57}], "formation_energy_with_fermi_level_at_valence_band_top_eV": {"+1": -2.9, "0": 1.96, "-1": 6.82}, "formation_energy_with_fermi_level_in_mid_gap_eV": -0.18, "growth_for_these_energies": {"favours_the_defect": "most", "chemical_potentials_from_elements_at_0_K_eV": {"F": -3.73, "O": -3.21}, "in_equilibrium_with": ["solid GaPO₄ from the Materials Project", "solid GaF₃ from the Materials Project", "solid GaP from the Materials Project"]}, "unpaired_electrons": {"+1": 0, "0": 1, "-1": 0}, "capture_of_a_carrier": {"charge_before": 0, "captures": "hole", "zero_phonon_line_eV": 4.86, "relaxation_energy_eV": 1.81, "mean_phonon_energy_meV": 57, "huang_rhys_factor": 31.9, "classical_barrier_to_nonradiative_capture_eV": 1.28, "emission_peak_if_radiative_eV": 3.04, "emission_width_at_300_K_eV": 0.85}}, "ground_state": {"method": "r²SCAN", "program": "our DFT code", "energy_above_hull_meV_per_atom": 0, "magnetic_order": "none"}, "notes_on_the_results": {"notes": ["Charges from +1 to −1 were calculated, in a supercell of 88 atoms whose images lie 10.2 Å apart. There, at one mean-value k-point, away from Γ, VASP relaxed 14 defect structures with PBEsol, and then, with r²SCAN, the best at each charge that the defect held. A relaxation stops, often at its first step in the second functional, once it is predicted to gain under 4 meV more in the first or 8 meV in the second, and that gain is counted. One that runs out of steps may have up to 50 meV left. The size correction (after Kumagai and Oba) uses a static permittivity of 7.6 to 9.4 by axis. Of three sites it is on the one that is lowest at a charge of +1, by 0.34 and 0.72 eV in PBEsol. Its other charges were started only there, and on another site its levels may differ.", "Aligned by the mean electrostatic potential, HSE06's valence-band top lies 0.85 eV below r²SCAN's, and its conduction-band bottom 0.39 eV above r²SCAN's, whose gap is 4.20 eV with the supercell's settings. Unless it is said below, a deep level stays put while those edges move, so its depth changes by that edge's shift.", "At the level (+1/0) the electron is localised on a single Ga (one with 1 F and 4 O neighbours). Its energy is taken from the orbital that it fills, in the distorted cell with that orbital empty, since r²SCAN would spread it out, and moves with the conduction-band bottom from r²SCAN to HSE06.", "At a charge of +1, it has 3 Ga at 1.96 to 2.28 Å, where O had 3 Ga at 1.86 to 1.89 Å. At a charge of −1, it has 2 Ga at 1.88 to 2.01 Å, where O had 3 Ga at 1.86 to 1.89 Å (of which 1 Ga is now 2.91 Å away), and lies 1.3 Å off the site, and one O atom has moved 0.8 Å away from the defect's site. At a charge of 0 the defect has the localised electron. 52% of its orbital is on one Ga, with 21% in all on three O and 8% on one F nearby. The Ga's 4 bonds to O, of 1.84 to 2.09 Å, lengthen by between 0.06 and 0.22 Å, and its bond to F, of 1.96 Å, lengthens by 0.40 Å.", "At a charge of 0 the defect can capture a hole from the valence-band top, which frees 4.86 eV. The atoms then move, by 5.4 amu^½ Å in mass-weighted distance, and give 1.81 eV to phonons, so the emission peaks at 3.04 eV. Of that relaxation, 0.39 eV is the correction for the cell's size, mostly for the ions' polarisation beyond it. The motion and its forces are only those within the cell. By the forces that set off that motion, the phonons' mean energy is 57 meV, and so the Huang–Rhys factor is 32. That makes the band 0.76 eV wide at half its height in the cold, and 0.85 eV at 300 K. The two states' parabolas cross 1.3 eV up, which is the classical barrier to capture without light. Any error in HSE06's gap passes into these energies. Stiff modes rule the phonons' mean energy, so the Huang–Rhys factor is a lower bound. The hole is taken from its band's edge, though by this method it first traps itself in this crystal, by 0.89 eV, which would lower the zero-phonon line by as much. In our tests in GaN, this method's emission peaks were 0.15 to 0.9 eV too low.", "F₂ and O₂ are taken as no richer than at 1000 K and 1 bar, and all else is at 0 K. With the Fermi level less than 2.90 eV above the valence-band top its energy is below zero, so it would form until it had pushed the Fermi level back.", "The charge 0 is stable by only 0.01 eV, which is within this method's error, so it may not be stable at all. Only the nearest neighbours are listed, so longer bonds may be left out. HSE06 often makes so wide a gap too narrow, by a few tenths of an eV or, in the widest, by over 2 eV, so levels may lie further from one edge or both than is given, and one just inside the true gap may be missed. The edges' error also passes into the formation energies of charged states, and of those with a shallow or localised carrier."]}, "run_times": {"this_property": ["Our DFT code, r²SCAN single point (11 atoms, 100 k-points): 9 s on 4 vCPUs (AMD EPYC).", "Our DFT code, HSE06 single point with band energies (11 atoms, 54 k-points, bands at 3 k-points): 27 s on 16 vCPUs (AMD EPYC).", "Our DFT code, r²SCAN single point with band energies (11 atoms, 160 k-points, bands at 4 k-points): 14 s on 4 vCPUs (AMD EPYC).", "Our DFT code, r²SCAN DFPT Γ-point phonons, permittivity and Born charges with their ground state (11 atoms, 100 k-points, further k-points of its own for the field's response): 19 s on 16 vCPUs (AMD EPYC).", "pydefect, finite-size charge corrections, 20 runs: 2 to 5 s each on 4 vCPUs (AMD EPYC), summing to 55 s.", "Its runs, timed or not, include those on the perfect crystal, and any on an element, but not those behind its hull of competing phases."]}}